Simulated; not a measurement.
{"material": "amorphous Hf₇₄Mg₁₉Al₇ oxide", "nominal_atomic_percent": {"Al": 2.52, "Hf": 26.67, "Mg": 6.85, "O": 63.96}, "how_its_cells_were_made": "The learned potential PET-MAD-S 1.6 cooled 6 melts of about 100 atoms (starting temperature 4200 to 4500 K) at 92 to 98 K/ps, with its pressure corrected to DFT's, to 45% of their starting temperature, and then to 300 K in a few ps. VASP, in r²SCAN+rVV10 without spin, then relaxed each glass's atoms and volume at 0 K. Springs kept the hot anions from pairing. So fast a quench leaves more disorder than a real glass has, and the composition may really crystallise or unmix.", "cell": "Number 6 of 6. One cell's values scatter about the glass's.", "atoms_in_the_cell": {"Al": 2, "Hf": 27, "Mg": 7, "O": 64}, "structure": {"method": "A learned potential's quench, last relaxed in r²SCAN+rVV10 by our DFT code.", "cubic_cell_side_angstrom": 10.601, "positions_angstrom": {"Al": [[7.45, 5.2, 8.33], [1.81, 9.79, 2.4]], "Hf": [[7.08, 0.03, 3.91], [2.36, 1.61, 4.41], [4.94, 7.23, 8.67], [6.8, 8.34, 0.76], [4.88, 9.93, 6.51], [2.13, 9.05, 9.62], [6.74, 4.89, 0.7], [9.95, 7.24, 0.43], [7.86, 6.43, 3.24], [7.49, 7.72, 6.42], [6.92, 1.37, 0.88], [4.43, 2.13, 9.56], [1.48, 1.69, 7.33], [1.05, 1.46, 0.37], [4.78, 7.91, 3.76], [3.87, 3.64, 1.8], [9.95, 10.03, 8.41], [8.94, 2.55, 8.84], [9.83, 4.07, 0.93], [1.84, 9.16, 6.16], [6.98, 3.2, 3.62], [2.15, 6.74, 2.16], [10.51, 6.72, 7.37], [2.23, 5.01, 4.78], [10.18, 8.54, 3.95], [3.12, 4.43, 7.55], [6.26, 2.32, 6.87]], "Mg": [[4.23, 10.27, 1.6], [5.6, 5.28, 5.64], [6.76, 10.55, 8.85], [1.83, 5.66, 10.11], [9.49, 1.1, 5.85], [9.34, 10.12, 0.93], [9.86, 1.38, 3.13]], "O": [[2.4, 3.09, 6.03], [3.51, 8.86, 8.0], [6.17, 8.85, 7.73], [6.99, 1.92, 9.48], [2.4, 10.23, 0.62], [3.35, 5.94, 8.82], [8.27, 4.65, 3.87], [5.1, 0.65, 0.17], [2.12, 7.49, 0.14], [1.37, 0.43, 9.01], [5.98, 1.52, 2.75], [8.73, 7.37, 4.8], [2.61, 2.75, 8.66], [8.12, 1.82, 4.57], [3.79, 5.46, 6.01], [0.47, 1.71, 4.66], [8.62, 5.68, 1.43], [6.31, 9.02, 5.14], [8.33, 0.69, 7.63], [0.98, 5.96, 3.65], [1.29, 5.34, 6.75], [0.53, 5.61, 1.08], [0.97, 8.49, 7.98], [3.03, 0.56, 2.91], [3.27, 8.54, 2.47], [0.55, 7.75, 5.61], [9.0, 8.56, 7.43], [6.17, 5.75, 9.57], [8.71, 8.21, 2.19], [5.66, 4.32, 2.5], [5.84, 0.8, 5.49], [3.74, 8.64, 5.34], [7.87, 3.16, 1.47], [9.03, 10.08, 4.49], [5.1, 8.28, 10.32], [0.1, 3.18, 9.96], [3.55, 6.24, 3.6], [0.35, 0.2, 1.89], [8.26, 0.54, 2.2], [10.47, 9.05, 10.2], [1.31, 9.69, 4.21], [4.93, 3.46, 7.89], [3.09, 5.21, 1.06], [2.82, 3.43, 3.54], [7.49, 10.1, 0.02], [9.64, 0.92, 10.02], [2.92, 2.33, 0.54], [6.29, 6.67, 1.82], [8.32, 4.37, 9.8], [0.65, 8.22, 2.16], [0.36, 10.57, 6.71], [7.67, 3.6, 7.46], [6.19, 6.3, 7.21], [8.15, 7.51, 10.21], [5.88, 9.34, 2.55], [10.28, 2.43, 7.33], [5.31, 3.4, 0.23], [8.63, 6.07, 7.29], [6.24, 6.62, 4.48], [5.87, 3.45, 5.27], [2.89, 0.47, 6.15], [0.07, 6.31, 9.3], [0.17, 2.68, 1.9], [5.13, 0.83, 7.98]]}}, "density": {"method": "The volume that VASP's r²SCAN+rVV10 gave after the learned potential's quench.", "known_error": "It was 4% from the measured density (root mean square) in 45 oxide glasses and dense films.", "g_per_cm3": 8.46}, "thermal_conductivity": {"method": "Calculated by the harmonic theory of Allen and Feldman, in r²SCAN+rVV10 without spin, by our plane-wave PAW DFT code. That relaxed the cell's atoms again at its volume, to 0.003 eV/Å, and found its force constants by perturbation theory, at 500 eV and Γ. They were interpolated to 4×4×4 wavevectors, with the long-ranged forces of the Born charges. A mode's diffusivity sums its couplings to the others by the heat flux, and we gave that sum's delta function a Gaussian's standard deviation of 1.2 meV, which is four spacings of the lower half of the modes. The modes have Bose–Einstein statistics, and the structure is frozen at every temperature. Anharmonicity, the long free paths of sound waves, any electrons' heat and a film's interfaces are left out.", "known_error": "It usually reads low, and it failed its check on films. For about 55 bulk oxide glasses at room temperature, it gave a median 0.8 of the measured value, and 0.65 to 1.1 for eight in ten. About a quarter of those were measured as diffusivities, which we multiplied by our own heat capacities. For 19 oxide and nitride films the median was 0.8 too, but that range was 0.5 to 1.6, and it predicted the changes between one laboratory's films no better than assuming none. In–Zn and In–Ga–Zn oxides read 0.45 to 0.75, and no oxide of Hf or Zr could be checked. Other temperatures are nearly unchecked, and the cold values can be much lower still, as Si₃N₄'s was at 100 K.", "at_300_k_w_per_m_k": 0.85, "along_x_y_and_z_at_300_k_w_per_m_k": [0.821, 0.873, 0.856], "by_temperature_w_per_m_k": {"100 K": 0.394, "150 K": 0.56, "200 K": 0.689, "250 K": 0.783, "300 K": 0.85, "400 K": 0.934, "500 K": 0.98, "600 K": 1.01}}, "dielectric_response": {"method": "Perturbation theory in r²SCAN+rVV10 by our DFT code, on a shifted 2×2×2 mesh, with the ions' part from the harmonic modes at Γ. One soft mode can dominate that part in a cell.", "known_error": "These weren't themselves checked against measurements. In 356 oxide cells both constants were a median 2% above those of a method in VASP, whose static constant erred by about 25% against measured oxides. That one was 1.6 to 1.8 times too high for five of nine films with much La or Zr, and only 0.4 to 0.6 of the four highest measured constants, those of Nb₂O₅, SrTa₂O₆, LaLuO₃ and a bismuth borate.", "electronic_dielectric_constant": 4.1, "static_dielectric_constant": 17.8, "mean_born_charges_e": {"Al": 3.15, "Hf": 4.83, "Mg": 2.17, "O": -2.37}}, "run_times": ["r²SCAN+rVV10 relaxation, perturbation theory with a field and Allen–Feldman sums in our DFT code (100 atoms): 759 s on 16 vCPUs (AMD EPYC)."]}